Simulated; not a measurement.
{"formula": "CaCl2", "space_group": "Pnnm", "property": "relaxed structure and ground state", "method": {"name": "vdW-DF2", "program": "VASP 6.6.1", "in_general": "The crystal is relaxed with density functional theory in VASP, a plane-wave PAW code, using vdW-DF2, a nonlocal van der Waals functional, with spin. DFT starts from a learned potential's guess (PET-MAD or PET-OMat) where that lies near the starting structure, and from the starting structure too where the guess goes far. A few collinear magnetic orders are tried wherever a moment survives, and the relaxation keeps the starting symmetry unless such an order lowers it. All this is at 0 K, for perfectly ordered crystals, without zero-point energy, spin–orbit coupling or a Hubbard U. VASP gives the energies, forces and stresses, and our own optimiser moves the atoms and the cell, with the stress corrected for the finite cutoff."}, "values": {"volume_Å3_per_atom": 29.01, "density_g_per_cm3": 2.12, "formation_energy_eV_per_atom": -2.774, "band_gap_eV": 5.29, "least_direct_gap_eV": 5.3, "magnetic_order": "none"}, "structure": {"cell": {"a": 6.287, "b": 6.589, "c": 4.201}, "sites": [["Ca", "2a", 0, 0, 0], ["Cl", "4g", 0.2659, 0.3363, 0]], "relaxed_in": "vdW-DF2", "starting_structure": "a measured one from the Crystallography Open Database", "before_relaxation": {"space_group": "Pnnm", "cell": {"a": 6.24, "b": 6.43, "c": 4.2}, "sites": [["Ca", "2a", 0, 0, 0], ["Cl", "4g", 0.275, 0.325, 0]]}}, "measured": ["Measured at an unlisted temperature: a = 6.240 Å, b = 6.430 Å and c = 4.200 Å (Zeitschrift für Kristallographie 90, 374, 1935; COD 1011280). Cells that old were often given in kX units, and so may be 0.2% too short. The relaxed volume is 3.3% larger. In the measured cell, the relaxed fractional coordinates put every atom within 0.10 Å of its measured place."], "notes_on_the_results": {"notes": ["Relaxed CaCl₂: space group Pnnm, 6 atoms in the primitive cell, 29.01 Å³ per atom, 2.12 g/cm³", "Neighbours: Ca has 6 Cl at 2.78 Å [CaCl₆ octahedron, angles 82 to 98°]. Cl has 3 Ca at 2.78 Å.", "Formation energy: −2.774 eV per atom, from fcc Ca (space group Fm-3m) and Cl₂ molecules.", "Magnetism: no moments survive from a start with parallel spins.", "Band gap (vdW-DF2): 5.29 eV, indirect, from a point near k = (0.25, 0, 0) to Γ. At their nearest, the two edges' k-points lie 0.25 Å⁻¹ apart. The least direct gap is 5.30 eV, at Γ. Here k is in the reciprocal axes of the conventional cell."]}, "run_times": {"this_calculation": ["VASP, vdW-DF2 single point, 2 runs (6 atoms): 20 s (24 k-points, spin-polarised, light settings) and 29 s (120 k-points) on 16 vCPUs (AMD EPYC).", "The learned potential PET-OMat, finite-difference Hessian to precondition DFT's relaxation (6 atoms): 10 s on 4 vCPUs (AMD EPYC).", "VASP, vdW-DF2 relaxation (6 atoms, 24 k-points, 4 steps): 69 s on 16 vCPUs (AMD EPYC).", "VASP, vdW-DF2 single point with band energies (6 atoms, 54 k-points, bands at 105 k-points): 48 s on 16 vCPUs (AMD EPYC).", "Together these used 45 vCPU-minutes."]}}